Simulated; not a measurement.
{"formula": "YOF", "space_group": "Pnma", "property": "point defect", "of": {"defect": "interstitial F"}, "method": {"name": "r²SCAN supercell at one k-point, searched from several starting structures in PBEsol, corrected for its size, and set against HSE06's band edges", "program": "VASP 6.6.1, with our DFT code for the band edges and the permittivity, and pydefect 0.10.1 for the correction", "known_error": "This sort of defect wasn't checked systematically, but donors' levels deeper than 0.1 eV were 0.4 eV from measured ones on average, and anion vacancies' 0.6 eV, and localised holes were up to 0.8 eV too deep; formation energies were 0.5 eV off for Schottky and Frenkel pairs, nearly all in halides, and a like calculation of neutral oxygen vacancies was 0.8 eV off."}, "notes": ["Charges from +1 to −1 were calculated, in a supercell of 96 atoms whose images lie 11.0 Å apart. There, at one mean-value k-point, away from Γ, VASP relaxed nine defect structures with PBEsol, and then, with r²SCAN, the best at each charge that the defect held. A relaxation stops, often at its first step in the second functional, once it is predicted to gain under 4 meV more in the first or 8 meV in the second, and that gain is counted. One that runs out of steps may have up to 50 meV left. The size correction (after Kumagai and Oba) uses a static permittivity of 8.4 to 13.8 by axis.", "Only its likeliest places were calculated, so a lower one may have been missed. Only the nearest neighbours are listed, so longer bonds may be left out. HSE06 often makes so wide a gap too narrow, by a few tenths of an eV or, in the widest, by over 2 eV, so levels may lie further from one edge or both than is given, and one just inside the true gap may be missed. The edges' error also passes into the formation energies of charged states, and of those with a shallow or localised carrier.", "The remaining notes are on the crystal's structure and ground state.", "The gap in r²SCAN is typically 20 to 30% too narrow, by our tests."], "caution": "Some of these results are doubtful; see the notes after them.", "structure": {"cell": {"a": 10.961, "b": 3.697, "c": 4.064}, "sites": [["Y", "4c", 0.1014, 0.25, 0.2467], ["O", "4c", 0.0165, 0.25, 0.7449], ["F", "4c", 0.2736, 0.25, 0.5884]], "relaxed_in": "r²SCAN", "starting_structure": "a calculated one from the Alexandria database"}, "values": {"host_band_gap_eV": 6.66, "stable_charges": [0, -1], "further_charges_may_be_stable": true, "transition_levels": [{"charges": "0/-1", "above_valence_band_eV": 1.17, "below_conduction_band_eV": 5.48, "kind": "hole localised at the defect"}], "formation_energy_with_fermi_level_at_valence_band_top_eV": {"+1": 3.12, "0": 2.27, "-1": 3.44}, "formation_energy_with_fermi_level_in_mid_gap_eV": 0.11, "growth_for_these_energies": {"favours_the_defect": "most", "chemical_potentials_from_elements_at_0_K_eV": {"F": -3.36}, "in_equilibrium_with": ["O₂ gas at 1000 K and 1 bar", "solid Y₃O₂F₅ (structure by analogy)"]}, "opposite_growth": {"chemical_potentials_from_elements_at_0_K_eV": {"F": -6.12}, "in_equilibrium_with": ["elemental Y", "solid Y₂O₃ from the Materials Project"], "adds_to_formation_energy_eV": 2.76}, "unpaired_electrons": {"0": 1, "-1": 0}, "capture_of_a_carrier": {"charge_before": 0, "captures": "electron", "zero_phonon_line_eV": 5.48, "relaxation_energy_eV": 1.52, "mean_phonon_energy_meV": 51, "huang_rhys_factor": 30.0, "classical_barrier_to_nonradiative_capture_eV": 2.59, "emission_peak_if_radiative_eV": 3.96, "emission_width_at_300_K_eV": 0.75}}, "ground_state": {"method": "r²SCAN", "program": "our DFT code", "energy_above_hull_meV_per_atom": 19, "magnetic_order": "none"}, "notes_on_the_results": {"notes": ["Aligned by the mean electrostatic potential, HSE06's valence-band top lies 0.73 eV below r²SCAN's, and its conduction-band bottom 0.32 eV above r²SCAN's, whose gap is 5.61 eV with the supercell's settings. Unless it is said below, a deep level stays put while those edges move, so its depth changes by that edge's shift.", "At the level (0/−1) the hole is localised on a pair of O that were 2.73 Å apart. Its energy is taken from the orbital that it empties, in the distorted cell with that orbital filled, since r²SCAN would spread it out, and moves with the valence-band top from r²SCAN to HSE06. It isn't known whether the defect can turn positive, since no starting structure put a second hole into the first one's distortion.", "At a charge of −1, it has 3 Y at 2.35 Å, 4 F at 2.36 to 2.55 Å and 3 O at 2.65 to 2.74 Å. At a charge of 0 the defect has the localised hole. It is shared by two O, which close from 2.73 to 2.41 Å and hold 40% and 35% of its orbital.", "From its element at 0 K, whatever else that would form, it costs 3.36 eV less.", "At a charge of 0 the defect can capture an electron from the conduction-band bottom, which frees 5.48 eV. The atoms then move, by 3.0 amu^½ Å in mass-weighted distance, and give 1.52 eV to phonons, so the emission peaks at 3.96 eV. Of that relaxation, 0.40 eV is the correction for the cell's size, mostly for the ions' polarisation beyond it. The motion and its forces are only those within the cell. By the forces that set off that motion, the phonons' mean energy is 51 meV, and so the Huang–Rhys factor is 30. That makes the band 0.65 eV wide at half its height in the cold, and 0.75 eV at 300 K. The two states' parabolas cross 2.6 eV up, which is the classical barrier to capture without light. Any error in HSE06's gap passes into these energies. Stiff modes rule the phonons' mean energy, so the Huang–Rhys factor is a lower bound. The electron is taken from its band's edge, though by this method it first traps itself in this crystal, by 0.69 eV, which would lower the zero-phonon line by as much. In our tests in GaN, this method's emission peaks were 0.15 to 0.9 eV too low.", "By this method a hole also traps itself in the perfect crystal, by 0.75 eV, so no more than the rest of its depth binds it to the defect.", "F₂ and O₂ are taken as no richer than at 1000 K and 1 bar, and all else is at 0 K. With the Fermi level less than 3.21 eV below the conduction-band bottom its energy is below zero, so it would form until it had pushed the Fermi level back.", "The remaining notes are on the crystal's structure and ground state.", "The crystal lies 19 meV per atom above another structure of this formula, a measured one (COD 2106385) in space group R-3m."]}, "run_times": {"this_property": ["Our DFT code, r²SCAN single point (12 atoms, 60 k-points): 7 s on 4 vCPUs (AMD EPYC).", "Our DFT code, HSE06 single point (12 atoms, 36 k-points): 25 s on 16 vCPUs (AMD EPYC).", "Our DFT code, r²SCAN single point with band energies (12 atoms, 120 k-points, bands at 4 k-points): 13 s on 4 vCPUs (AMD EPYC).", "Our DFT code, r²SCAN DFPT Γ-point phonons, permittivity and Born charges with their ground state (12 atoms, 60 k-points, further k-points of its own for the field's response): 19 s on 16 vCPUs (AMD EPYC).", "pydefect, finite-size charge corrections, 18 runs: 2 to 4 s each on 4 vCPUs (AMD EPYC), summing to 46 s.", "Its runs, timed or not, include those on the perfect crystal, and any on an element, but not those behind its hull of competing phases."]}}